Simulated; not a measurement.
{"formula": "MgAl2O4", "space_group": "Pnma", "property": "electric field gradients and quadrupole couplings", "method": {"name": "r²SCAN", "program": "dft", "known_error": "In our tests on 74 crystals, 83 quadrupole couplings of various elements lay typically 10% from the measured ones, and within 25% four times in five, though small ones can be far off."}, "notes": ["The gradients are for atoms at rest. Vzz is the tensor's principal value of largest size. A coupling is the size of eQVzz/h, for the isotope's tabulated quadrupole moment Q (Stone, IAEA, INDC(NDS)-0833, 2021). A site's number counts its element's sites in the structure's order.", "The remaining notes are on the crystal's structure and ground state.", "A crystal with this formula and space group has been made, but this one began from another, predicted structure, and needn't have the same arrangement of atoms.", "The gap in r²SCAN is typically 20 to 30% too narrow, by our tests."], "caution": "Some of these results are doubtful; see the notes after them.", "structure": {"cell": {"a": 9.198, "b": 3.009, "c": 9.711}, "sites": [["Mg", "4c", 0.16, 0.25, 0.2309], ["Al", "4c", 0.1083, 0.25, 0.5731], ["Al", "4c", 0.1121, 0.25, 0.9159], ["O", "4c", 0.0239, 0.25, 0.3931], ["O", "4c", 0.2034, 0.25, 0.7503], ["O", "4c", 0.2624, 0.25, 0.0288], ["O", "4c", 0.4897, 0.25, 0.3974]], "relaxed_in": "r²SCAN", "starting_structure": "a calculated one from the Open Quantum Materials Database"}, "values": {"sites": {"Mg": {"Vzz_1e21_V_per_m2": -1.61, "asymmetry": 0.36, "isotope": "25Mg", "quadrupole_coupling_size_MHz": 7.75, "highest_NQR_line_MHz": 2.27}, "Al1": {"Vzz_1e21_V_per_m2": 1.34, "asymmetry": 0.64, "Vzz_axis": "at 81° to its shortest bond (to O)", "isotope": "27Al", "quadrupole_coupling_size_MHz": 4.74, "highest_NQR_line_MHz": 1.33}, "Al2": {"Vzz_1e21_V_per_m2": -1.1, "asymmetry": 0.96, "Vzz_axis": "towards a neighbouring O", "isotope": "27Al", "quadrupole_coupling_size_MHz": 3.9, "highest_NQR_line_MHz": 1.04}, "O1": {"Vzz_1e21_V_per_m2": 1.92, "asymmetry": 0.47, "isotope": "17O", "quadrupole_coupling_size_MHz": 1.19, "highest_NQR_line_MHz": 0.344}, "O2": {"Vzz_1e21_V_per_m2": -3.67, "asymmetry": 0.36, "isotope": "17O", "quadrupole_coupling_size_MHz": 2.27, "highest_NQR_line_MHz": 0.665}, "O3": {"Vzz_1e21_V_per_m2": -5.04, "asymmetry": 0.34, "isotope": "17O", "quadrupole_coupling_size_MHz": 3.12, "highest_NQR_line_MHz": 0.917}, "O4": {"Vzz_1e21_V_per_m2": -4.24, "asymmetry": 0.26, "isotope": "17O", "quadrupole_coupling_size_MHz": 2.63, "highest_NQR_line_MHz": 0.777}}}, "ground_state": {"method": "r²SCAN", "program": "dft", "energy_above_hull_meV_per_atom": 83, "magnetic_order": "none"}, "notes_on_the_results": {"notes": ["By Löwdin's projections, Al1's p orbital along the axis of Vzz holds 0.42 electrons, and the two across it 0.43 each on average; Al2's p orbital along the axis of Vzz holds 0.43 electrons, and the two across it 0.42 each on average. These counts move charge from anions to cations, so they compare only between sites with like neighbours, and to about 0.03 electron. In our tests an imbalance of under 0.2 electron followed the gradient poorly.", "Where the asymmetry is near 1, Vzz's sign and axis say little.", "The remaining notes are on the crystal's structure and ground state.", "The crystal lies 83 meV per atom above another structure of this formula, a measured one (COD 9005807) in space group Fd-3m."]}, "run_times": {"this_property": ["r²SCAN single point with electric field gradients (28 atoms, 144 k-points): 8 s on 16 vCPUs (Intel Xeon).", "r²SCAN single point (28 atoms, 144 k-points): 8 s on 16 vCPUs (AMD EPYC).", "Together these used 4.3 vCPU-minutes."]}}